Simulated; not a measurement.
{"formula": "BaSrIn2Ge2", "space_group": "P-3m1", "property": "relaxed structure and formation energy", "method": {"name": "r²SCAN", "program": "dft", "known_error": "On alloys and other crystals with few anions or none in our tests, it missed measured formation enthalpies by 0.05 eV per atom and volumes by 1.5% on average. Its competing phases and elements may have used any of our builds. Put on one zero, their energies agreed within 0.13 meV per atom in nine of ten, but about one magnetic run in fifty ended in another state."}, "notes": ["A learned potential took the relaxation's first steps, and DFT finished it. No distortion of lower symmetry was looked for, except any that an order of spins or orbitals brings, so the crystal may be unstable against one.", "The hull is built from a list of measured and predicted phases of these elements, in the same method. Most of those were relaxed by a learned potential and then loosely by DFT, which in a few left the potential's cell as it was.", "The states at the Fermi level are averaged over about 0.1 eV.", "Our list of phases has no other structure of this formula, so none was compared."], "values": {"formation_energy_eV_per_atom": -0.585, "energy_above_hull_meV_per_atom": 41, "cohesive_energy_eV_per_atom": 3.32, "band_gap_eV": 0.0, "states_at_fermi_level_per_eV_per_atom": 0.39, "unenhanced_sommerfeld_coefficient_mJ_per_K2_per_mol_of_atoms": 0.91, "density_g_per_cm3": 5.5, "volume_Å3_per_atom": 30.17, "magnetic_order": "none", "dimensions_of_bonding": 3, "is_polar": false, "nearest_neighbours_Å": {"In–Ge": 2.7, "Sr–Ge": 3.32, "Ba–In": 3.54}, "neighbours": {"Ba": "6 In at 3.54 Å and 6 Ge at 4.01 Å", "Sr": "6 Ge at 3.32 Å and 6 In at 3.76 Å", "In": "3 Ge at 2.70 Å, 3 Ba at 3.54 Å and 3 Sr at 3.76 Å", "Ge": "3 In at 2.70 Å, 3 Sr at 3.32 Å and 3 Ba at 4.01 Å"}, "lowest_mixture_of_other_formulas": [{"formula": "BaGe2", "space_group": "Pnma", "share_of_atoms": 0.5, "formation_energy_eV_per_atom": -0.631, "structure_is_from": "the Materials Project"}, {"formula": "SrIn2", "space_group": "P6_3/mmc", "share_of_atoms": 0.5, "formation_energy_eV_per_atom": -0.621, "structure_is_from": "the Materials Project"}], "energy_above_that_mixture_meV_per_atom": 41}, "structure": {"cell": {"a": 4.539, "c": 10.147}, "sites": [["Ba", "1a", 0, 0, 0], ["Sr", "1b", 0, 0, 0.5], ["In", "2d", "1/3", "2/3", 0.2341], ["Ge", "2d", "1/3", "2/3", 0.7009]], "relaxed_in": "r²SCAN", "before_relaxation": {"source": "a calculated one from the Alexandria database", "space_group": "P-3m1", "cell": {"a": 4.594, "c": 10.102}, "sites": [["Ba", "1a", 0, 0, 0], ["Sr", "1b", 0, 0, 0.5], ["In", "2d", "1/3", "2/3", 0.2329], ["Ge", "2d", "1/3", "2/3", 0.6977]]}}, "notes_on_the_results": {"notes": ["The formation energy is relative to bcc Ba, fcc Sr (ferromagnetic in r²SCAN, unlike the real metal; the moments lower that metal by about 8 meV per Sr atom), tetragonal In and diamond Ge.", "No moments survive from a start with parallel spins."]}, "run_times": {"relaxation_and_ground_state": ["The learned potential PET-MAD, first guess at the structure, which DFT may not use (6 atoms): 12 s on 4 vCPUs (AMD EPYC).", "r²SCAN single point, 4 runs (6 atoms): from 8 s (243 k-points, light settings) to 14 s (605 k-points) on 4 vCPUs (AMD EPYC), summing to 43 s.", "r²SCAN relaxation (6 atoms, 243 k-points, 4 steps): 16 s on 4 vCPUs (AMD EPYC).", "r²SCAN single point with band energies (6 atoms, 243 k-points, bands at 139 k-points): 14 s on 4 vCPUs (AMD EPYC).", "Together these used 5.7 vCPU-minutes."]}}